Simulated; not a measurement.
{"formula": "Zn3Mn2Si4O14", "space_group": "C2/c", "property": "orbital make-up of the electronic states", "method": {"name": "r²SCAN+U (U = 1.7 eV on Mn), with Löwdin's projections of the states", "program": "our DFT code", "known_error": "In our tests on eleven compounds of Cr to Ni, VASP's U, which acts on other orbitals than our DFT code's, gave the d states 1 to 9 points more of the valence edge, in one made the lowest empty state another band's, and moved the d states' centre up by up to 0.4 eV and the anion's p down by up to 0.6 in the five where those were compared, while another choice of orbitals often changes a share by 10 to 60% of itself."}, "notes": ["Our DFT code projects the states on free atoms' orbitals, made orthogonal by Löwdin's method, and our own script averages over energy, so counts and shares are approximate.", "A shell's centre is the mean energy of the middle 80% of its filled states, over all its element's atoms, and its marks are the means around their 10% and 90% points. Its count includes its share of the bonds, so a formally empty shell has one too.", "What a shell has below the lowest energy that is counted, as in the 2s bands of N, O and F, is left out, so its count can be short.", "In our tests against measurement (in arXiv:1505.05245 and arXiv:2007.11150), r²SCAN put the d states of Zn and Cd 1.6 to 3.2 eV too high.", "Energies are from the valence-band top, and states are counted down to −12 eV, or −17 for Zn 3d. A shell may have gaps between its marks, so its centre is a mean and needn't be a level. Weight in a distant band can pull a mark far out, and the centre too.", "The U lowers the filled states of the shell that it acts on and raises the empty ones, so these figures depend on its size.", "The shares of the highest filled and the lowest empty state are means over any states that are degenerate with them. Those within 0.3 eV can differ, since a flatter band nearby can outweigh that state.", "The rest of the states lies in shells that aren't named, such as most elements' outer s, or in no orbital, as between the atoms. Most metals' empty p shells aren't projected on, so their neighbours' counts and shares take in part of that weight.", "The remaining notes are on the crystal's structure and ground state.", "In our tests on oxides, the gap in r²SCAN with a U missed measured ones by 0.5 eV on average, and was about as often too wide as too narrow.", "r²SCAN+U can choose the wrong magnetic order, or give one to a crystal that really has none."], "caution": "The crystal's structure or ground state is in some doubt; see the notes after the results.", "structure": {"cell": {"a": 16.433, "b": 7.686, "c": 9.837, "beta": 123}, "sites": [["Zn", "4e", 0, 0.3983, 0.25], ["Zn", "8f", 0.1643, 0.1127, 0.393], ["Mn", "4a", 0, 0, 0], ["Mn", "4e", 0, 0.7907, 0.25], ["Si", "8f", 0.1194, 0.3645, 0.1034], ["Si", "8f", 0.1836, 0.276, 0.703], ["O", "8f", 0.0496, 0.4042, 0.9108], ["O", "8f", 0.0678, 0.2428, 0.1745], ["O", "8f", 0.0745, 0.0401, 0.9109], ["O", "8f", 0.1032, 0.1342, 0.675], ["O", "8f", 0.1507, 0.468, 0.7243], ["O", "8f", 0.2039, 0.297, 0.5609], ["O", "8f", 0.2168, 0.2774, 0.1296]], "relaxed_in": "r²SCAN+U (U = 1.7 eV on Mn)", "starting_structure": "a calculated one from the Alexandria database"}, "values": {"filled_shells": {"Zn 3d": {"electrons_per_atom": 9.9, "centre_eV": -5.2, "lower_mark_eV": -6.2, "upper_mark_eV": -3.3}, "Mn 3d": {"electrons_per_atom": 4.9, "centre_eV": -3.36, "lower_mark_eV": -5.8, "upper_mark_eV": -0.8}, "Si 3p": {"electrons_per_atom": 0.9, "centre_eV": -5.58, "lower_mark_eV": -7.5, "upper_mark_eV": -3.0}, "O 2p": {"electrons_per_atom": 5.2, "centre_eV": -3.74, "lower_mark_eV": -6.9, "upper_mark_eV": -1.4}}, "shares_within_0.3_eV_of_the_valence_band_top_percent": {"O 2p": 63, "Mn 3d": 31, "Zn 3d": 2, "Si 3p": 1, "the rest": 4}, "shares_within_0.3_eV_of_the_conduction_band_bottom_percent": {"Mn 3d": 53, "O 2p": 35, "Si 3p": 1, "the rest": 10}, "shares_of_the_highest_filled_state_percent": {"O 2p": 55, "Mn 3d": 38, "Si 3p": 1, "Zn 3d": 1, "the rest": 5}, "shares_of_the_lowest_empty_state_percent": {"Mn 3d": 55, "O 2p": 29, "Si 3p": 2, "the rest": 14}, "other_spins_edge_below_the_valence_band_top_eV": 0.76, "other_spins_edge_above_the_conduction_band_bottom_eV": 0.96, "top_and_bottom_have_opposite_spins": false}, "ground_state": {"method": "r²SCAN+U", "program": "our DFT code", "energy_above_hull_meV_per_atom": 82, "magnetic_order": "ferromagnetic", "kind_of_order_is_decided_in_this_method": false}, "notes_on_the_results": {"notes": ["The remaining notes are on the crystal's structure and ground state.", "The magnetic order is undecided, since the lowest states are too close to rank with confidence.", "The electrons with a U may settle in several states, and this is the lowest that a search found in this cell."]}, "run_times": {"this_property": ["Our DFT code, r²SCAN+U single point with density of states (46 atoms, 4×4×4 k-mesh, 9×9×9 k-mesh for the density of states, spin-polarised): 9.5 min on 16 vCPUs (Intel Xeon)."]}}